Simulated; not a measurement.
{"formula": "CoBO3", "space_group": "R-3c", "property": "electric field gradients and quadrupole couplings", "method": {"name": "r²SCAN+U (U = 2.3 eV on Co)", "program": "dft", "known_error": "In our tests on 74 crystals, none a known magnet or with a U, 83 quadrupole couplings lay typically 10% from the measured ones, but small ones can be far off, and in four salts with nearly degenerate d orbitals Fe's Mössbauer splittings were mostly 1.6 to 3 times too large."}, "notes": ["The gradients are for atoms at rest. Vzz is the tensor's principal value of largest size. A coupling is the size of eQVzz/h, for the isotope's tabulated quadrupole moment Q (Stone, IAEA, INDC(NDS)-0833, 2021).", "The remaining notes are on the crystal's structure and ground state.", "In a compound of low-spin Fe, Co or Ni without moments, the gap in r²SCAN+U can be too wide as well as too narrow."], "structure": {"cell": {"a": 4.456, "c": 13.67}, "sites": [["Co", "6b", 0, 0, 0], ["B", "6a", 0, 0, 0.25], ["O", "18e", 0.3081, 0, 0.25]], "relaxed_in": "r²SCAN+U (U = 2.3 eV on Co)", "starting_structure": "a calculated one from the Open Quantum Materials Database"}, "values": {"sites": {"Co": {"Vzz_1e21_V_per_m2": 0.47, "asymmetry": 0.0, "isotope": "59Co", "quadrupole_coupling_size_MHz": 4.82, "highest_NQR_line_MHz": 1.03}, "B": {"Vzz_1e21_V_per_m2": 2.81, "asymmetry": 0.0, "Vzz_axis": "along c", "isotope": "11B", "quadrupole_coupling_size_MHz": 2.75, "highest_NQR_line_MHz": 1.38}, "O": {"Vzz_1e21_V_per_m2": -11.8, "asymmetry": 0.13, "isotope": "17O", "quadrupole_coupling_size_MHz": 7.33, "highest_NQR_line_MHz": 2.19}}}, "ground_state": {"method": "r²SCAN+U", "program": "dft", "energy_above_hull_meV_per_atom": 49, "magnetic_order": "none"}, "notes_on_the_results": {"notes": ["By Löwdin's projections, B's p orbital along the axis of Vzz holds 0.50 electrons, and the two across it 0.64 each on average. These counts move charge from anions to cations, so they compare only between sites with like neighbours, and to about 0.03 electron. In our tests an imbalance of under 0.2 electron followed the gradient poorly."]}, "run_times": {"this_property": ["r²SCAN+U single point with electric field gradients (10 atoms, 480 k-points): 19 s on 4 vCPUs (AMD EPYC).", "r²SCAN+U single point (10 atoms, 480 k-points): 25 s on 4 vCPUs (AMD EPYC).", "Together these used 2.9 vCPU-minutes."]}}